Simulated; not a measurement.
{"formula": "Li3Nb4O12", "space_group": "P1", "property": "vacancy", "of": {"defect": "Nb vacancy", "charge": 0}, "method": {"name": "r²SCAN supercell, relaxed in a fixed cell", "program": "dft", "known_error": "In 25 pure metals the vacancy's energy was 0.3 eV from the measured one on average and up to 1.1 eV off, and five vacancies other than O's in compounds with a gap were 0.2 to 1.1 eV too low; no alloy or metallic compound was checked, and of magnetic compounds only two oxides, whose O vacancies were 0.3 and 0.9 eV too high."}, "notes": ["Only the neutral defect was calculated, though in a crystal with a gap a charged one may cost less.", "An element's sites are numbered in the order in which the structure lists them.", "The remaining notes are on the crystal's structure and ground state.", "Where the moments lie on non-metals, the gap in r²SCAN can be far narrower than a hybrid functional's.", "r²SCAN can choose the wrong magnetic order, or give one to a crystal that really has none."], "caution": "The crystal's structure or ground state is in some doubt; see the notes after the results.", "values": {"formation_energy_with_its_atom_put_in_its_element_eV": null, "element_as": null, "change_of_net_moment_muB": null}, "structure": {"cell": {"a": 5.143, "b": 5.173, "c": 9.713, "alpha": 75.17, "beta": 75.68, "gamma": 60.61}, "sites": [["Li", "1a", 0, 0, 0], ["Li", "1a", 0.2585, 0.2605, 0.241], ["Li", "1a", 0.7341, 0.7716, 0.742], ["Nb", "1a", 0.0667, 0.1507, 0.6737], ["Nb", "1a", 0.34, 0.3749, 0.9183], ["Nb", "1a", 0.6149, 0.6181, 0.1674], ["Nb", "1a", 0.8779, 0.8717, 0.404], ["O", "1a", 0.0701, 0.4904, 0.5645], ["O", "1a", 0.0905, 0.7402, 0.8201], ["O", "1a", 0.2408, 0.8651, 0.3079], ["O", "1a", 0.3357, 0.1062, 0.8184], ["O", "1a", 0.3515, 0.5953, 0.0679], ["O", "1a", 0.4883, 0.8896, 0.5726], ["O", "1a", 0.6011, 0.9837, 0.0634], ["O", "1a", 0.6084, 0.2311, 0.3081], ["O", "1a", 0.7255, 0.3588, 0.8178], ["O", "1a", 0.8617, 0.6032, 0.3104], ["O", "1a", 0.8645, 0.0647, 0.5706], ["O", "1a", 0.9879, 0.3522, 0.066]], "relaxed_in": "r²SCAN", "starting_structure": "a calculated one from the Alexandria database"}, "ground_state": {"method": "r²SCAN", "program": "dft", "energy_above_hull_meV_per_atom": 87, "magnetic_order": "antiferromagnetic", "kind_of_order_is_decided_in_this_method": false}, "notes_on_the_results": {"notes": ["Its energy isn't settled. Of the 69 atoms over 5.0 Å away, it moves 1 by more than the 0.5 Å that is allowed. The largest such move is Li's 1.08 Å, so the supercell may be too small for it, or the crystal unstable. It changes the moments of atoms over 5.0 Å away by up to 0.7 μB, so the supercell has left the crystal's magnetic state. In a supercell of 114 atoms that repeats every 10.4 Å, the calculation gave 9.89 eV for the vacancy on Nb1, against bcc Nb (space group Im-3m). The vacancy is set against the supercell relaxed without it, which lies 0.04 eV above the undistorted crystal. The cell's net moment changed by 5.00 μB. A lone vacancy's energy in this crystal may be very different, so nothing here counts as a value. A learned potential (PET-OMat) finds the crystal itself ready to distort, which may be its own error, so DFT started from the undistorted crystal. There was no general search for other minima, and one may be lower. Ten further starting structures for DFT, on one of the sites, had a new bond or two between the vacancy's anions, or one anion moved into the empty site. One of the first kind gave the lowest form. Such a starting structure might lower another site too.", "The remaining notes are on the crystal's structure and ground state.", "The crystal's relaxation began in space group R3 with 19 atoms in the primitive cell, and didn't keep that symmetry.", "Against the structure on which the magnetic orders were first compared, the lowest one's relaxation strains the crystal by up to 1.3% and shifts atoms by up to 0.19 Å."]}, "run_times": {"this_property": ["The learned potential PET-OMat, relaxations of a supercell with a vacancy (113 atoms, 4 defect positions): 6.3 min on 16 vCPUs (AMD EPYC).", "r²SCAN relaxation in a fixed cell, 15 runs (8 k-points, spin-polarised): from 6.0 min (113 atoms, 13 steps) to 27 min (113 atoms, 42 steps) on 16 vCPUs (Intel Xeon), summing to 3.1 h.", "r²SCAN single point, 4 runs (spin-polarised): from 42 s (38 atoms, 24 k-points) to 8.2 min (114 atoms, 36 k-points) on 16 vCPUs (Intel Xeon), summing to 19 min.", "Together these used 57 vCPU-hours.", "Its runs, timed or not, include those on the perfect crystal, but not any shared ones behind its element's energy."]}}